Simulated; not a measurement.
{"formula": "Te2I2Br2", "space_group": "P1", "property": "relaxed structure and formation energy", "method": {"name": "r²SCAN+rVV10", "program": "dft", "known_error": "On crystals of molecules or chains in our tests, it missed measured formation enthalpies by 0.07 eV per atom and volumes by 3% on average. Its competing phases and elements may have used any of our builds. Put on one zero, their energies agreed within 0.13 meV per atom in nine of ten, but about one magnetic run in fifty ended in another state."}, "notes": ["The values with spin–orbit coupling rest on a further run, with no atom moved. All the others leave it out.", "The hull is built from a list of measured and predicted phases of these elements, in the same method. Most of those were relaxed by a learned potential and then loosely by DFT, which in a few left the potential's cell as it was.", "A label such as Te1 counts that element's sites, in the structure's order.", "Our list of phases has no other structure of this formula, so none was compared.", "The gap of a halide in r²SCAN+rVV10 is typically 25 to 35% too narrow, by our tests.", "With spin–orbit coupling a gap in r²SCAN+rVV10 is usually too narrow, so it needn't be nearer the real one than the gap without."], "caution": "Some of these results are doubtful; see the notes after them.", "values": {"formation_energy_eV_per_atom": -0.162, "energy_above_hull_meV_per_atom": 63, "cohesive_energy_eV_per_atom": 1.98, "band_gap_eV": 1.27, "gap_is_direct": false, "least_direct_gap_eV": 1.34, "density_g_per_cm3": 4.98, "volume_Å3_per_atom": 37.14, "magnetic_order": "none", "formation_energy_with_spin_orbit_eV_per_atom": -0.161, "band_gap_with_spin_orbit_eV": 1.1, "least_direct_gap_with_spin_orbit_eV": 1.26, "dimensions_of_bonding": 1, "is_polar": true, "nearest_neighbours_Å": {"Te–Br": 2.6, "Te–I": 2.76}, "neighbours": {"Te1": "2 Br at 2.60 and 2.88 Å and 1 Te at 2.91 Å", "Te2": "2 I at 2.76 and 2.88 Å, 1 Br at 2.86 Å and 1 Te at 2.91 Å", "I1": "1 Te at 2.76 Å", "I2": "1 Te at 2.88 Å", "Br1": "1 Te at 2.60 Å", "Br2": "2 Te at 2.86 and 2.88 Å (71° apart)"}, "lowest_mixture_of_other_formulas": [{"formula": "TeI4", "space_group": "Pnma", "share_of_atoms": 0.417, "formation_energy_eV_per_atom": -0.13, "structure_is_from": "the Materials Project"}, {"formula": "TeBr4", "space_group": "C2/c", "share_of_atoms": 0.298, "formation_energy_eV_per_atom": -0.4, "structure_is_from": "the Materials Project"}, {"formula": "Te2Br", "space_group": "Pnma", "share_of_atoms": 0.286, "formation_energy_eV_per_atom": -0.183, "structure_is_from": "the Materials Project"}], "energy_above_that_mixture_meV_per_atom": 63}, "structure": {"cell": {"a": 4.241, "b": 7.248, "c": 7.817, "alpha": 76.83, "beta": 90.98, "gamma": 72.98}, "sites": [["Te", "1a", 0, 0, 0], ["Te", "1a", 0.2532, 0.3389, 0.904], ["I", "1a", -0.1995, 0.6018, 0.6358], ["I", "1a", 0.9092, 0.5326, 0.1597], ["Br", "1a", 0.2509, 0.9541, 0.3188], ["Br", "1a", 0.613, 0.1311, 0.6634]], "relaxed_in": "r²SCAN+rVV10", "before_relaxation": {"source": "a calculated one from the Open Quantum Materials Database", "space_group": "P1", "cell": {"a": 5.751, "b": 7.034, "c": 7.509, "alpha": 76.02, "beta": 79.46, "gamma": 84.44}, "sites": [["Te", "1a", 0, 0, 0], ["Te", "1a", 0.2379, 0.3442, 0.9712], ["I", "1a", 0.2374, 0.5848, 0.6217], ["I", "1a", 0.8224, 0.5459, 0.1274], ["Br", "1a", 0.3381, 0.8729, 0.2321], ["Br", "1a", 0.7001, 0.1817, 0.765]]}}, "notes_on_the_results": {"notes": ["DFT reaches this structure both by itself and after a learned potential has taken the relaxation's first steps. No distortion of lower symmetry was looked for, except any that an order of spins or orbitals brings, so the crystal may be unstable against one.", "The crystal's relaxation moved far from the starting structure.", "Through its 2 Br, Te1 shares a corner with 1 Te (Te–Br–Te 71°). Through its 2 I and 1 Br, Te2 shares a corner with 1 Te (Te–Br–Te 71°).", "The strongest bonds, judged by their lengths, form chains, and the shortest contact between those is I–Br at 3.40 Å.", "The formation energy is relative to trigonal Te, solid I₂ and solid Br₂.", "No moments survive from a start with parallel spins.", "The band gap is indirect, from a point near k = (0.15, 0.04, −0.32) to the zone-boundary point k = (0.5, 0, 0). The least direct gap lies at the zone-boundary point k = (0.5, 0, 0). Here k is in the reciprocal axes of the conventional cell."]}, "run_times": {"relaxation_and_ground_state": ["The learned potential PET-MAD, first guess at the structure, which DFT may not use (6 atoms): 14 s on 4 vCPUs (Intel Xeon).", "r²SCAN+rVV10 single point, 3 runs (6 atoms): from 6 s (36 k-points) to 31 s (45 k-points, spin-polarised) on 4 vCPUs (Intel Xeon), summing to 57 s.", "r²SCAN+rVV10 relaxation, unconverged, 2 runs (6 atoms): 55 s (40 k-points, 31 steps) and 87 s (90 k-points, 30 steps) on 16 vCPUs (Intel Xeon).", "r²SCAN+rVV10 relaxation, 4 runs (6 atoms): from 6 s (96 k-points, 2 steps) to 36 s (84 k-points, 15 steps) on 16 vCPUs, summing to 87 s.", "r²SCAN+rVV10 relaxation, 2 runs (6 atoms): 7 s (32 k-points, 2 steps) and 44 s (24 k-points, 20 steps) on 4 vCPUs (Intel Xeon).", "r²SCAN+rVV10 single point with band energies (6 atoms, 48 k-points, bands at 180 k-points): 9 s on 16 vCPUs (Intel Xeon).", "r²SCAN+rVV10 single point with band energies (6 atoms, 48 k-points, bands at 38 k-points): 11 s on 4 vCPUs (Intel Xeon).", "r²SCAN+rVV10+SOC single point with band energies, 2 runs (6 atoms, 36 k-points): 8 s (with a search for the band edges over many further k-points) and 33 s (bands at 13 k-points) on 16 vCPUs (Intel Xeon).", "Together these used 83 vCPU-minutes."]}}